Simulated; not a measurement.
{"title": "Electromigration barriers: the Pt vacancy on Pt2Si(001)", "crystal": {"formula": "Pt2Si", "structure": "space group I4/mmm", "space group": "I4/mmm (139)", "r²SCAN conventional cell's edges in Å, and its angles": [3.944, 3.944, 5.959, 90.0, 90.0, 90.0]}, "face": "An ideal cut, bare and relaxed, with no search for a reconstruction or segregation. It has Si outermost. Of this plane's 2 ideal cuts it's the lowest in r²SCAN, at the exact composition. Those cuts are all between whole layers. A face with only part of its top layer wasn't among them, and can be lower.", "method": "Plane-wave PAW DFT, in a periodic slab of 80 atoms, 8.9 Å thick, with its lowest layers held, about 15 Å of vacuum and a dipole correction, at the perfect crystal's lattice at 0 K, with no spin–orbit coupling or zero-point energy. The learned potential PET-MAD proposed the starting structures, and gives none of the values. Structures and vibrations are r²SCAN's, without spin, with 0.25 eV of Gaussian smearing and k-points about 0.20 Å⁻¹ apart. Energies are single points on an interpolated mesh that is twice as fine, extrapolated from 0.15 eV of smearing to none, each with a search for lower electronic and magnetic states at 0.28 Å⁻¹. PBEsol and RPBE take those structures, scaled to their own volumes of the crystal. The smooth cutoff's middle is 570 eV in r²SCAN and 360 eV in the others.", "lab_check": "This method missed its lab check. The main method differed from 11 measured barriers of a metal's own adatom, on faces of Al, Cu, Ir, Rh and W, by 22% on average (9 too high), and gave no value for 1 more. Our limit for passing is 20%. Vacancies, formation energies and compounds' faces are unchecked.", "our_tests": "In r²SCAN, on pure metals, larger slabs moved 47 defects' easiest barriers on average by 5% of their mean size (0.29 eV at most, and 8 by over 10%), their formation energies by 10% (0.22 eV, and 22), and 39 activation energies by 4% (0.28 eV, and 7). Denser k-points moved barriers and activation energies by under 1% on average, and δD's prefactor by up to twofold. Compounds' faces weren't tested so. A search can miss a lower form or route. ", "about": "As this defect travels it carries 1 Pt atom the other way. A migration barrier is the highest saddle of the lowest route found on which the defect advances without end, over the lowest form that has the same atoms, which needn't lie on that route. How much it carries depends on its number too, so the activation energy adds its formation energy, with atoms taken from or given to the bulk. That is an effective energy at 300 °C, with the chemical potentials that the bulk's single defects set at the exact composition. δD is its number per area in equilibrium, with its vibrations' entropy, times its diffusion coefficient and an atom's volume, on a terrace with no steps or thermal expansion. Neither δD nor the activation energy is given where it forms for under 0.15 eV in this slab, since a face with so cheap a defect wouldn't stay as it was cut. Rates are from classical harmonic transition-state theory, with the forms in equilibrium with each other, and are poor for barriers under about 0.15 eV. All methods use r²SCAN's vibrations of all the free atoms, in which any mode under 0.5 THz counts as that, but for a saddle's unstable one. Diffusion is that of a walk on the listed hops. A hop with no prefactor of its own takes that of r²SCAN's limiting one, and a form with no vibrations of its own takes the entropy of r²SCAN's lowest. The walk's count of parallel paths can be threefold off. The temperatures stand for a working chip, an accelerated test and the hottest step in making its wiring, at zero pressure. The current's force isn't calculated here. Lengths are in Å, volumes in Å³, charges in e and moments in μB. Bader charges are rough, and are left out where the program found their basins unstable.", "search": {"about": "The potential tried hops of near atoms of either element into an empty site, and of two in a chain where one alone fell back. The defect had to stay within about 5 Å across, with at most three further misplaced atoms or empty sites, and no deeper than 1.6 Å. That width left out its displaced neighbours. A second search, from another seed, went on from the first. It sought no saddle over 7 eV. r²SCAN screened the likely hops by single points, and refined the lowest routes by climbing-image elastic bands.", "on the potential": {"forms": 1, "elastic bands": 0}, "in r²SCAN": {"single points": 1, "relaxations": 1, "elastic bands": 0}}, "supercell": [[7.8876, -7.8876, 0.0], [7.8876, 7.8876, 0.0], [0.0, 0.0, 24.0]], "top layers of the clean face, in r²SCAN": {"Si": {"mean Bader charge": 1.09}, "Pt": {"mean Bader charge": -0.94}}, "forms, with energies over each method's lowest": [{"form": 1, "energy, eV": {"r²SCAN": 0.0, "PBEsol": 0.0, "RPBE": 0.0}, "in r²SCAN": {"parts": [{"part": "Pt vacancy", "site's depth under the top": 1.4, "neighbours": {"Si": "2 at 1.50, 2 at 2.45", "Pt": "4 at 2.78, 1 at 2.98"}, "neighbours in the perfect cell": {"Si": "2 at 2.41, 2 at 2.48", "Pt": "4 at 2.79, 1 at 3.00"}, "neighbours' mean Bader charges": {"Si": 1.39, "Pt": -1.26}}], "other atoms far off any site, with that distance": [["Si", 0.92], ["Si", 0.92]], "structure": {"elements, in order": "Si16Pt16Si16Pt31", "positions": [[1.9719, 1.9719, 6.5], [0.0, 0.0, 9.4796], [5.9157, -1.9719, 6.5], [3.9438, -3.9438, 9.4796], [5.9157, 1.9719, 6.5], [3.9438, 0.0, 9.4796], [5.9157, 5.9157, 6.5], [3.9438, 3.9438, 9.4796], [9.8595, -1.9719, 6.5], [7.8876, -3.9438, 9.4796], [9.8595, 1.9719, 6.5], [7.8876, 0.0, 9.4796], [1.9719, -1.9719, 6.5], [7.8876, 3.9438, 9.4796], [5.9157, -5.9157, 6.5], [11.8314, 0.0, 9.4796], [7.8876, -5.9157, 7.9898], [1.9719, 0.0, 7.9898], [3.9438, -1.9719, 7.9898], [5.9157, -3.9438, 7.9898], [3.9438, 1.9719, 7.9898], [5.9157, 0.0, 7.9898], [11.8314, -1.9719, 7.9898], [5.9157, 3.9438, 7.9898], [7.8876, -1.9719, 7.9898], [9.8595, -3.9438, 7.9898], [7.8876, 1.9719, 7.9898], [9.8595, 0.0, 7.9898], [7.8876, 5.9157, 7.9898], [9.8595, 3.9438, 7.9898], [11.8314, 1.9719, 7.9898], [13.8033, 0.0, 7.9898], [1.9344, 1.9723, 12.4913], [-0.0002, 0.7104, 14.8], [5.929, -1.9646, 12.4735], [3.9645, -3.935, 15.3325], [5.9388, 1.972, 12.4904], [3.923, -0.0094, 15.332], [5.929, 5.908, 12.4736], [3.9227, 3.9528, 15.3327], [9.8457, -1.9645, 12.4736], [7.8872, -4.6579, 14.801], [9.8359, 1.9718, 12.4904], [7.8873, -0.0925, 15.3373], [1.9582, -1.9797, 12.4735], [7.8873, 4.036, 15.3378], [5.9529, -5.9155, 12.4913], [11.8516, -0.0095, 15.3324], [1.9729, -0.0054, 10.9735], [7.8875, -5.9158, 11.0135], [1.996, 0.0324, 13.9019], [5.9145, -3.9386, 10.9739], [3.9437, -1.972, 10.9811], [3.9438, -1.9724, 13.9478], [5.892, -3.9765, 13.9034], [5.9142, 0.005, 10.9901], [3.9397, 1.9718, 10.9972], [3.9768, 1.9721, 13.9677], [5.9279, -0.0218, 13.9861], [5.9142, 3.9386, 10.99], [11.8313, -1.9719, 10.9811], [11.8309, -1.9723, 13.9477], [5.928, 3.9656, 13.9866], [9.8607, -3.9385, 10.974], [7.8875, -1.9672, 10.9783], [7.8873, -2.0615, 13.982], [9.8826, -3.9762, 13.9036], [9.8608, 0.0051, 10.9899], [7.8874, 1.9719, 10.9892], [7.8874, 1.9719, 14.0318], [9.8467, -0.022, 13.9862], [9.8608, 3.9386, 10.9902], [7.8875, 5.9109, 10.9784], [7.8874, 6.0053, 13.9823], [9.8467, 3.9655, 13.9866], [13.8021, -0.0054, 10.9735], [11.8354, 1.9719, 10.9972], [11.7978, 1.9718, 13.9677], [13.7788, 0.0323, 13.9022]]}}}], "hops, with energies likewise": [], "directions": {"in any direction": "The search found no route that advances without end."}, "for reference, copper's vacancy on (111), calculated alike": {"migration barrier, eV": {"r²SCAN": 0.74, "PBEsol": 0.75, "RPBE": 0.63}, "activation energy, with its formation, eV": {"r²SCAN": 1.61, "PBEsol": 1.68, "RPBE": 1.35}}, "doubts": ["In r²SCAN the Si vacancy on (001) forms for under 0.15 eV, so in equilibrium this face wouldn't stay as it was cut."], "run_times": ["r²SCAN relaxation of the crystal, and its stresses in each functional, in the DFT code (3 atoms): 110 s on 16 vCPUs (AMD EPYC).", "r²SCAN relaxation of the clean face in the DFT code (10 atoms): 16 s on 16 vCPUs (AMD EPYC).", "r²SCAN relaxation, 2 runs (79 to 80 atoms): 13 s each on one H100.", "r²SCAN single point, with a search for lower electronic states, in the DFT code (80 atoms): 29 s on one H100.", "PBEsol single point, with a search for lower electronic states, in the DFT code (80 atoms): 14 s on one H100.", "RPBE single point, with a search for lower electronic states, in the DFT code (80 atoms): 15 s on one H100.", "r²SCAN vibrations in the DFT code (80 atoms): 34 s on one H100.", "search for forms and paths on a learned potential, 2 runs (79 atoms): 53 to 81 s each on 16 vCPUs (AMD EPYC, Intel Xeon).", "r²SCAN single points on proposed structures in the DFT code (79 atoms): 15 s on one H100.", "r²SCAN single point, with a search for lower electronic states, in the DFT code (79 atoms): 447 s on 16 vCPUs (AMD EPYC).", "PBEsol single point, with a search for lower electronic states, in the DFT code (79 atoms): 377 s on 16 vCPUs (Intel Xeon).", "RPBE single point, with a search for lower electronic states, in the DFT code (79 atoms): 284 s on 16 vCPUs (Intel Xeon).", "r²SCAN vibrations, for some of the atoms, in the DFT code, 2 runs (79 atoms): 125 to 165 s each on one H100."]}